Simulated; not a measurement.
{"formula": "In6TeO12", "space_group": "R-3", "property": "point defect", "of": {"defect": "Te vacancy"}, "method": {"name": "r²SCAN supercell at one k-point, searched from several starting structures in PBEsol, corrected for its size, and set against HSE06's band edges", "program": "VASP 6.6.1, with our DFT code for the band edges and the permittivity, and pydefect 0.10.1 for the correction", "known_error": "This sort of defect wasn't checked systematically, but donors' levels deeper than 0.1 eV were 0.4 eV from measured ones on average, and anion vacancies' 0.6 eV; formation energies were 0.5 eV off for Schottky and Frenkel pairs, nearly all in halides, and a like calculation of neutral oxygen vacancies was 0.8 eV off."}, "notes": ["Charges from +4 to −6 were calculated, in a supercell of 76 atoms whose images lie 9.5 Å apart. There, at one mean-value k-point, away from Γ, VASP relaxed 91 defect structures with PBEsol, and then, with r²SCAN, the best at each charge that the defect held. A relaxation stops, often at its first step in the second functional, once it is predicted to gain under 4 meV more in the first or 8 meV in the second, and that gain is counted. One that runs out of steps may have up to 50 meV left. The size correction (after Kumagai and Oba) uses a static permittivity of 14.0 to 15.0 by axis.", "At a charge of −4 or above, the vacancy's holes can bond the anions around it in many ways. So further starting structures brought those anions together, or moved one towards the empty site. The most promising new structures, if any, were also relaxed in r²SCAN, and count where it finds them clearly lower. A still lower one isn't ruled out.", "O₂ is taken as no richer than at 1000 K and 1 bar, and all else is at 0 K.", "The remaining notes are on the crystal's structure and ground state.", "The gap of an oxide of Zn, Cd, In or tetravalent Sn in r²SCAN is often half the real one."], "caution": "Some of these results are doubtful; see the notes after them.", "structure": {"cell": {"a": 9.479, "c": 9.016}, "sites": [["In", "18f", 0.0361, 0.2507, 0.6447], ["Te", "3a", 0, 0, 0], ["O", "18f", 0.0221, 0.2207, 0.3962], ["O", "18f", 0.0272, 0.1839, 0.8842]], "relaxed_in": "r²SCAN", "starting_structure": "a calculated one from the Materials Project"}, "values": {"host_band_gap_eV": 2.87, "stable_charges": [4, 3, -1, -2], "further_charges_may_be_stable": true, "transition_levels": [{"charges": "+4/+3", "above_valence_band_eV": 1.04, "below_conduction_band_eV": 1.83}, {"charges": "+3/-1", "above_valence_band_eV": 1.85, "below_conduction_band_eV": 1.02}, {"charges": "-1/-2", "above_valence_band_eV": 2.54, "below_conduction_band_eV": 0.33}], "formation_energy_with_fermi_level_at_valence_band_top_eV": {"+4": 2.47, "+3": 3.52, "+2": 5.62, "+1": 7.42, "0": 9.08, "-1": 10.93, "-2": 13.47, "-3": 16.58, "-4": 20.0}, "formation_energy_with_fermi_level_in_mid_gap_eV": 7.82, "growth_for_these_energies": {"favours_the_defect": "most", "chemical_potentials_from_elements_at_0_K_eV": {"Te": -1.68}, "in_equilibrium_with": ["O₂ gas at 1000 K and 1 bar", "solid In₂O₃ from the Materials Project", "solid In₂TeO₆ from the Materials Project"]}, "opposite_growth": {"chemical_potentials_from_elements_at_0_K_eV": {"Te": -0.19}, "in_equilibrium_with": ["solid In₂O₃ from the Materials Project", "solid In₂TeO₆ from the Materials Project", "solid In₂(TeO₃)₃ from the Materials Project"], "adds_to_formation_energy_eV": 1.49}, "unpaired_electrons": {"+4": 2, "+3": 1, "-1": 1, "-2": 0}, "capture_of_a_carrier": {"charge_before": 4, "captures": "electron", "zero_phonon_line_eV": 1.83, "relaxation_energy_eV": 0.97, "mean_phonon_energy_meV": 68, "huang_rhys_factor": null, "classical_barrier_to_nonradiative_capture_eV": 0.19, "emission_peak_if_radiative_eV": 0.86, "emission_width_at_300_K_eV": 0.65}}, "ground_state": {"method": "r²SCAN", "program": "our DFT code", "energy_above_hull_meV_per_atom": 4, "magnetic_order": "none"}, "notes_on_the_results": {"notes": ["Aligned by the mean electrostatic potential, HSE06's valence-band top lies 0.75 eV below r²SCAN's, and its conduction-band bottom 0.21 eV above r²SCAN's, whose gap is 1.90 eV with the supercell's settings. These values leave out spin–orbit coupling, which hardly changes the ground state's gap. Unless it is said below, a deep level stays put while those edges move, so its depth changes by that edge's shift.", "The level (+3/−1) takes more than one electron at once (negative U), and there the charge +2 lies 0.25 eV higher, +1 lies 0.19 eV higher and 0 lies 0.00 eV higher.", "At a charge of −2, one O atom nearby moves 1.7 Å, and then has 2 O at 1.40 to 1.51 Å. At a charge of −1, with one unpaired electron and 83% of the atoms' spin on three O, one O atom nearby moves 1.7 Å, and then has 2 O at 1.31 to 1.43 Å. At a charge of +3, with one unpaired electron and 56% of the atoms' spin on two O, one O atom nearby moves 1.5 Å, and then has 2 O at 1.40 Å, while one other O atom moves 1.4 Å, and 6 atoms have between them formed 4 O–O bonds of 1.40 Å. At a charge of +4, with two unpaired electrons and 93% of the atoms' spin on six O, one O atom nearby moves 1.6 Å, and then has 2 O at 1.36 Å, while one other O atom moves 1.6 Å, and 6 atoms have between them formed 4 O–O bonds of 1.36 Å.", "At a charge of 0 it or the atoms near it can rearrange, but the best such structure that was found misses being stable by 0.00 eV where it comes nearest: one O atom nearby moves 1.8 Å, into the empty site, and then has 2 O at 1.40 to 1.45 Å, while one other O atom moves 1.3 Å, and 4 atoms have between them formed 3 O–O bonds of 1.40 to 1.45 Å.", "These energies put the crystal 4 meV per atom above its competing phases of other formulas, which is within the functional's error, so it is taken as level with them, which narrows the chemical potentials' range or fixes them.", "At a charge of +4 the defect can capture an electron from the conduction-band bottom, which frees 1.83 eV. The atoms then move, by 10.9 amu^½ Å in mass-weighted distance, and give 0.97 eV to phonons, so the emission peaks at 0.86 eV. Of that relaxation, 0.34 eV is the correction for the cell's size, mostly for the ions' polarisation beyond it. The motion and its forces are only those within the cell. By the forces that set off that motion, the phonons' mean energy is 68 meV, and so the Huang–Rhys factor is 14. That makes the band 0.61 eV wide at half its height in the cold, and 0.65 eV at 300 K. The two states' parabolas cross 0.19 eV up, which is the classical barrier to capture without light. Any error in HSE06's gap passes into these energies. Stiff modes rule the phonons' mean energy, and far softer ones the atoms' motion, so that Huang–Rhys factor can't be trusted. In our tests in GaN, this method's emission peaks were 0.15 to 0.9 eV too low.", "With the Fermi level at the conduction-band bottom, In on Te's site and a distant vacancy of In together cost 2.7 eV less, so there this vacancy may turn into such a pair.", "With the Fermi level at the valence-band top, the formation energy is 23.71 eV at a charge of −5 and 26.76 eV at −6. By these runs those charges are never stable, and in a larger cell the defect may not keep them.", "The size correction reaches 3.6 eV, so the energy at a charge of −3 and −4 is less sure. Each charge's spin was chosen at a k-point that splits degenerate levels, and in PBEsol unless another came close there, so a higher one may be the true one. Only the nearest neighbours are listed, so longer bonds may be left out. HSE06 often makes so wide a gap too narrow, by a few tenths of an eV or, in the widest, by over 2 eV, so levels may lie further from one edge or both than is given, and one just inside the true gap may be missed. The edges' error also passes into the formation energies of charged states, and of those with a shallow or localised carrier."]}, "run_times": {"this_property": ["Our DFT code, HSE06 single point with band energies (19 atoms, 54 k-points, bands at 2 k-points): 71 s on 16 vCPUs (AMD EPYC).", "Our DFT code, r²SCAN single point with band energies (19 atoms, 100 k-points, bands at 4 k-points): 13 s on 4 vCPUs (AMD EPYC).", "Our DFT code, r²SCAN DFPT Γ-point phonons, permittivity and Born charges with their ground state (19 atoms, 81 k-points, further k-points of its own for the field's response): 58 s on 16 vCPUs (AMD EPYC).", "pydefect, finite-size charge corrections, 97 runs: 2 to 4 s each on 4 vCPUs, summing to 4.2 min.", "Its runs, timed or not, include those on the perfect crystal, and any on an element, but not those behind its hull of competing phases."]}}